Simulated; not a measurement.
{"formula": "GeSbSe2I", "space_group": "C2/m", "property": "Bader charges", "method": {"name": "r²SCAN+rVV10, with Bader's analysis of the density", "program": "our DFT code", "known_error": "In our tests on over 100 crystals, our DFT code's and VASP's mean charges of an element differed by 0.01 e in the median, and by about 0.3 e at most, in perchlorates, where our DFT code's match a calculation with all the electrons."}, "notes": ["A Bader charge is not an oxidation state: in a salt it's usually smaller, and in an alloy it also counts how the atoms share the space.", "Our own script averages the atoms' charges, and gives any maximum of the density on a bond between two like atoms of a non-metal or metalloid to those atoms.", "The values leave out spin–orbit coupling.", "The remaining notes are on the crystal's structure and ground state.", "Without spin–orbit coupling, a narrow gap in r²SCAN+rVV10 of a compound of Sb, Te, Hg or Tl can be too wide as well as too narrow."], "values": {"mean_charges_e": {"Ge": 0.76, "Sb": 1.0, "Se": -0.66, "I": -0.43}, "mean_basin_volumes_Å3": {"Ge": 18.2, "Sb": 24.5, "Se": 29.2, "I": 40.5}}, "structure": {"cell": {"a": 13.358, "b": 4.062, "c": 10.439, "beta": 91.08}, "sites": [["Ge", "2a", 0, 0, 0], ["Ge", "2c", 0, 0, 0.5], ["Sb", "4i", 0.2922, 0, 0.1794], ["Se", "4i", 0.0769, 0, 0.756], ["Se", "4i", 0.359, 0, 0.9425], ["I", "4i", 0.3585, 0, 0.5867]], "relaxed_in": "r²SCAN+rVV10", "starting_structure": "a calculated one, made by putting other elements into a structure from the Materials Project or the Crystallography Open Database and relaxing it with the learned potential PET-OMat"}, "ground_state": {"method": "r²SCAN+rVV10", "program": "our DFT code", "energy_above_hull_meV_per_atom": 55, "magnetic_order": "none"}, "run_times": {"this_property": ["Our DFT code, r²SCAN+rVV10 single point with Bader charges (10 atoms, 144 k-points): 14 s on 16 vCPUs (Intel Xeon)."]}}